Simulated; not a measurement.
{"formula": "NaSrBO3", "space_group": "P2_1/c", "property": "phonon spectrum", "method": {"name": "harmonic phonons by finite displacements in r²SCAN", "program": "The DFT code for the forces and phonopy 4.13 for the interpolation, with our own scripts for the force constants and sums", "known_error": "In our tests of r²SCAN on insulators without moments, the highest optical frequency at Γ, without any longitudinal shift, was typically 1.3% from the measured one (91 crystals) and the entropy at 298 K 1.2% (62), with nine in ten within about 6 and 4%, but one soft polar mode was 30% too low."}, "notes": ["The force constants are from frozen waves at 8 distinct wavevectors, on a superlattice that is at least 10 Å across.", "The LO–TO splitting is from Born charges and ε∞ found by perturbation theory with r²SCAN.", "The optical frequencies at Γ are without the shift of the longitudinal modes.", "The sums over the modes are given whether or not the crystal survives to each temperature, and leave out anharmonicity and thermal expansion.", "An instability between the calculated wavevectors could be missed, as could a weak one to a uniform strain.", "The Debye temperature is that of a Debye spectrum with the same mean frequency, and can lie far from the usual one, which rests on the sound waves.", "The dispersion's lines are in the reciprocal axes of the conventional cell, and run from Γ up to the wave that doubles the primitive cell. A point with * is interpolated, which is least sure for the lowest branches, and can make a real mode imaginary. At ζ = 0 the longitudinal modes have their shift for that direction.", "Wavevectors q are in the reciprocal axes of the conventional cell.", "The remaining notes are on the crystal's structure and ground state.", "The gap in r²SCAN is typically 20 to 30% too narrow, by our tests."], "values": {"has_imaginary_modes": false, "highest_frequency_cm-1": 1365, "optical_frequencies_at_gamma_cm-1": [89, 98, 100, 101, 108, 110, 110, 132, 138, 138, 145, 151, 154, 155, 166, 174, 178, 180, 185, 186, 197, 201, 207, 209, 209, 218, 221, 222, 223, 228, 240, 250, 255, 257, 257, 261, 262, 274, 275, 281, 281, 284, 292, 294, 302, 579, 582, 590, 591, 601, 601, 603, 614, 780, 781, 788, 788, 928, 931, 935, 936, 1246, 1246, 1256, 1260, 1265, 1271, 1280, 1338], "highest_longitudinal_frequency_at_gamma_cm-1": 1365, "frequencies_at_zone_boundary_cm-1": {"q = (0, 1/2, 0)": [45, 45, 67, 67, 100, 100, 108, 108, 112, 112, 135, 135, 139, 139, 155, 155, 171, 171, 181, 181, 185, 185, 189, 189, 193, 193, 208, 208, 217, 217, 226, 226, 237, 237, 249, 249, 260, 260, 267, 267, 273, 273, 285, 285, 290, 290, 338, 338, 586, 586, 588, 588, 601, 601, 609, 609, 781, 781, 788, 788, 931, 931, 933, 933, 1252, 1252, 1257, 1257, 1275, 1275, 1338, 1338], "q = (0, 0, 1/2)": [67, 67, 81, 81, 101, 101, 116, 116, 122, 122, 130, 130, 141, 141, 157, 157, 164, 164, 166, 166, 189, 189, 192, 192, 195, 195, 212, 212, 220, 220, 228, 228, 237, 237, 243, 243, 251, 251, 270, 270, 276, 276, 282, 282, 286, 286, 342, 342, 579, 579, 590, 590, 599, 599, 608, 608, 784, 784, 791, 791, 929, 929, 936, 936, 1247, 1247, 1259, 1259, 1277, 1277, 1311, 1311], "q = (1/2, 1/2, 0)": [80, 80, 92, 92, 104, 104, 106, 106, 120, 120, 130, 130, 142, 142, 159, 159, 171, 171, 186, 186, 190, 190, 194, 194, 210, 210, 219, 219, 221, 221, 231, 231, 240, 240, 251, 251, 253, 253, 258, 258, 278, 278, 285, 285, 292, 292, 317, 317, 579, 579, 587, 587, 609, 609, 622, 622, 783, 783, 788, 788, 929, 929, 932, 932, 1238, 1238, 1266, 1266, 1288, 1288, 1326, 1326], "q = (1/2, 0, 0)": [80, 86, 86, 91, 98, 107, 107, 112, 117, 123, 125, 135, 137, 140, 158, 172, 172, 176, 179, 181, 188, 195, 198, 207, 209, 215, 215, 221, 224, 225, 226, 231, 241, 241, 247, 249, 254, 261, 262, 266, 267, 270, 288, 290, 294, 294, 304, 310, 578, 586, 588, 590, 605, 609, 615, 623, 782, 784, 788, 789, 929, 930, 932, 933, 1245, 1248, 1259, 1271, 1276, 1291, 1323, 1327], "q = (0, 1/2, 1/2)": [85, 85, 91, 91, 94, 94, 108, 108, 127, 127, 140, 140, 140, 140, 153, 153, 168, 168, 168, 168, 183, 183, 184, 184, 202, 202, 202, 202, 219, 219, 220, 220, 240, 240, 244, 244, 251, 251, 260, 260, 280, 280, 283, 283, 317, 317, 324, 324, 582, 582, 588, 588, 599, 599, 608, 608, 784, 784, 790, 790, 932, 932, 933, 933, 1252, 1252, 1260, 1260, 1286, 1286, 1303, 1303], "q = (1/2, 0, 1/2)": [86, 86, 104, 104, 107, 107, 117, 117, 134, 134, 144, 144, 148, 148, 171, 171, 176, 176, 185, 185, 187, 187, 192, 192, 202, 202, 213, 213, 219, 219, 224, 224, 238, 238, 252, 252, 258, 258, 266, 266, 268, 268, 276, 276, 298, 298, 305, 305, 583, 583, 586, 586, 605, 605, 618, 618, 780, 780, 790, 790, 931, 931, 931, 931, 1241, 1241, 1271, 1271, 1289, 1289, 1323, 1323], "q = (1/2, 1/2, 1/2)": [93, 93, 100, 100, 106, 106, 113, 113, 135, 135, 148, 148, 157, 157, 159, 159, 161, 161, 180, 180, 191, 191, 195, 195, 206, 206, 216, 216, 218, 218, 220, 220, 233, 233, 252, 252, 258, 258, 275, 275, 281, 281, 283, 283, 290, 290, 295, 295, 582, 582, 583, 583, 608, 608, 619, 619, 781, 781, 789, 789, 931, 931, 931, 931, 1242, 1242, 1263, 1263, 1292, 1292, 1326, 1326]}, "dispersion_cm-1": {"(ζ, 0, 0)": {"ζ = 0": [0, 0, 0, 89, 98, 100, 101, 108, 110, 110, 134, 138, 138, 145, 151, 154, 156, 166, 178, 180, 185, 186, 197, 198, 201, 207, 209, 218, 221, 222, 223, 228, 238, 240, 250, 256, 257, 257, 262, 262, 274, 275, 281, 284, 292, 294, 303, 362, 579, 582, 591, 591, 601, 603, 607, 614, 780, 785, 788, 788, 928, 931, 935, 936, 1246, 1246, 1256, 1265, 1271, 1280, 1326, 1339], "ζ = 1/4*": [48, 57, 83, 87, 100, 106, 106, 110, 116, 118, 127, 133, 135, 147, 156, 157, 165, 176, 178, 178, 182, 187, 197, 199, 202, 209, 212, 216, 224, 232, 233, 237, 239, 241, 244, 247, 256, 259, 262, 268, 272, 277, 282, 285, 286, 291, 293, 347, 579, 584, 589, 591, 602, 607, 611, 619, 781, 784, 788, 788, 929, 930, 933, 935, 1247, 1248, 1260, 1269, 1273, 1283, 1325, 1329], "ζ = 1/2": [80, 86, 86, 91, 98, 107, 107, 112, 117, 123, 125, 135, 137, 140, 158, 172, 172, 176, 179, 181, 188, 195, 198, 207, 209, 215, 215, 221, 224, 225, 226, 231, 241, 241, 247, 249, 254, 261, 262, 266, 267, 270, 288, 290, 294, 294, 304, 310, 578, 586, 588, 590, 605, 609, 615, 623, 782, 784, 788, 789, 929, 930, 932, 933, 1245, 1248, 1259, 1271, 1276, 1291, 1323, 1327]}, "(0, ζ, 0)": {"ζ = 0": [0, 0, 0, 89, 98, 100, 101, 108, 110, 110, 132, 138, 138, 145, 154, 155, 166, 174, 176, 178, 180, 186, 186, 200, 207, 209, 209, 216, 218, 222, 223, 228, 231, 244, 250, 255, 257, 257, 261, 262, 274, 275, 281, 284, 292, 293, 303, 361, 582, 583, 590, 591, 601, 602, 603, 614, 781, 781, 788, 788, 928, 931, 935, 936, 1246, 1254, 1256, 1260, 1271, 1280, 1338, 1338], "ζ = 1/4*": [22, 36, 51, 75, 90, 102, 106, 108, 111, 121, 128, 136, 140, 144, 154, 154, 172, 172, 173, 180, 182, 184, 186, 194, 204, 207, 209, 210, 215, 219, 223, 229, 231, 246, 249, 254, 256, 258, 259, 262, 271, 276, 283, 290, 291, 292, 314, 355, 583, 585, 588, 591, 601, 601, 605, 613, 781, 781, 788, 788, 929, 932, 934, 935, 1248, 1254, 1255, 1259, 1272, 1278, 1338, 1338], "ζ = 1/2": [45, 45, 67, 67, 100, 100, 108, 108, 112, 112, 135, 135, 139, 139, 155, 155, 171, 171, 181, 181, 185, 185, 189, 189, 193, 193, 208, 208, 217, 217, 226, 226, 237, 237, 249, 249, 260, 260, 267, 267, 273, 273, 285, 285, 290, 290, 338, 338, 586, 586, 588, 588, 601, 601, 609, 609, 781, 781, 788, 788, 931, 931, 933, 933, 1252, 1252, 1257, 1257, 1275, 1275, 1338, 1338]}, "(0, 0, ζ)": {"ζ = 0": [0, 0, 0, 89, 98, 100, 101, 108, 110, 110, 133, 138, 140, 145, 151, 154, 159, 166, 175, 178, 182, 185, 186, 197, 201, 207, 209, 218, 221, 222, 223, 228, 235, 240, 250, 256, 257, 257, 262, 274, 275, 277, 281, 284, 292, 294, 303, 368, 579, 582, 590, 591, 601, 602, 603, 614, 780, 788, 788, 793, 928, 931, 935, 936, 1246, 1246, 1256, 1265, 1271, 1274, 1280, 1351], "ζ = 1/4*": [37, 43, 75, 92, 97, 101, 104, 109, 112, 117, 127, 129, 144, 150, 151, 161, 163, 165, 168, 171, 177, 180, 189, 194, 199, 209, 215, 216, 218, 224, 227, 234, 236, 237, 245, 246, 250, 251, 265, 275, 276, 278, 279, 280, 290, 293, 319, 361, 579, 581, 590, 591, 600, 600, 606, 612, 781, 786, 789, 793, 928, 930, 935, 935, 1247, 1247, 1254, 1267, 1272, 1276, 1289, 1337], "ζ = 1/2": [67, 67, 81, 81, 101, 101, 116, 116, 122, 122, 130, 130, 141, 141, 157, 157, 164, 164, 166, 166, 189, 189, 192, 192, 195, 195, 212, 212, 220, 220, 228, 228, 237, 237, 243, 243, 251, 251, 270, 270, 276, 276, 282, 282, 286, 286, 342, 342, 579, 579, 590, 590, 599, 599, 608, 608, 784, 784, 791, 791, 929, 929, 936, 936, 1247, 1247, 1259, 1259, 1277, 1277, 1311, 1311]}}, "density_of_states": {"bin_width_cm-1": 100, "percent_of_modes": [6, 28, 30, 3, 0, 6, 5, 6, 0, 6, 0, 0, 9, 3]}, "mean_frequency_cm-1": 434, "mean_frequency_by_element_cm-1": {"Na": 231, "Sr": 130, "B": 909, "O": 445}, "debye_temperature_of_the_mean_frequency_K": 833, "widest_gap_cm-1": 302, "branch_groups": [{"branches": 48, "range_cm-1": [0, 374], "kinetic_energy_percent": {"O": 46, "Sr": 25, "Na": 25}}, {"branches": 4, "range_cm-1": [578, 591], "kinetic_energy_percent": {"O": 90}}, {"branches": 4, "range_cm-1": [599, 623], "kinetic_energy_percent": {"O": 91}}, {"branches": 4, "range_cm-1": [780, 796], "kinetic_energy_percent": {"B": 82, "O": 18}}, {"branches": 4, "range_cm-1": [928, 936], "kinetic_energy_percent": {"O": 100}}, {"branches": 8, "range_cm-1": [1238, 1365], "kinetic_energy_percent": {"B": 73, "O": 27}}], "zero_point_energy_meV_per_atom": 80.8, "vibrational_free_energy_meV_per_atom": {"50 K": 81, "100 K": 79, "200 K": 69, "298 K": 51, "600 K": -36, "1000 K": -205}, "vibrational_entropy_J_per_K_mol_atoms": {"50 K": 1.3, "100 K": 5.4, "200 K": 13.8, "298 K": 20.4, "600 K": 34.4, "1000 K": 46.1}, "isochoric_heat_capacity_J_per_K_mol_atoms": {"50 K": 3.2, "100 K": 9.1, "200 K": 14.9, "298 K": 17.8, "600 K": 21.9, "1000 K": 23.7}, "isochoric_specific_heat_at_298_K_J_per_g_K": 0.63, "mean_on_site_force_constant_N_per_m": {"Na": 78, "Sr": 106, "B": 631, "O": 291}, "rms_displacement_along_one_axis_at_298_K_Å": {"Na": 0.099, "Sr": 0.087, "B": 0.079, "O": 0.102}, "rms_displacement_along_one_axis_at_0_K_Å": {"Na": 0.06, "Sr": 0.041, "B": 0.053, "O": 0.063}, "rms_displacement_by_axis_at_298_K_Å": {"Na": {"a": 0.096, "b": 0.097, "c": 0.1}, "Sr": {"a": 0.083, "b": 0.092, "c": 0.086}, "B": {"a": 0.077, "b": 0.08, "c": 0.078}, "O": {"a": 0.092, "b": 0.095, "c": 0.111}}}, "structure": {"cell": {"a": 5.32, "b": 9.24, "c": 6.033, "beta": 100.67}, "sites": [["Na", "4e", 0.2432, 0.2415, 0.4648], ["Sr", "4e", 0.2537, 0.5858, 0.2832], ["B", "4e", 0.2523, 0.5808, 0.7612], ["O", "4e", 0.0705, 0.645, 0.8647], ["O", "4e", 0.2275, 0.0607, 0.1882], ["O", "4e", 0.4599, 0.6581, 0.7175]], "relaxed_in": "r²SCAN", "starting_structure": "a calculated one from the Materials Project"}, "ground_state": {"method": "r²SCAN", "program": "dft", "energy_above_hull_meV_per_atom": 0, "magnetic_order": "none"}, "notes_on_the_results": {"notes": ["The zone's boundary is listed only where a wave doubles the cell. The softest mode there has 50% of its kinetic energy on Sr, 31% on O and 14% on Na, and moves the atoms mostly along c."]}, "run_times": {"this_property": ["r²SCAN single point, 37 runs (24 atoms, 32 k-points): 19 to 28 s each on 4 vCPUs (AMD EPYC), summing to 12 min.", "r²SCAN single point, 126 runs (48 atoms, 16 k-points): 11 to 21 s each on 16 vCPUs (AMD EPYC), summing to 33 min.", "r²SCAN DFPT permittivity and Born charges with their ground state (24 atoms, 32 k-points, further k-points of its own for the field's response): 69 s on 4 vCPUs (Intel Xeon 6975P-C).", "phonopy, phonon spectrum and thermal properties from given force constants (24 atoms): 8 s on 4 vCPUs (AMD EPYC).", "phonopy, phonon density of states from given force constants (24 atoms): 3 s on 4 vCPUs (AMD EPYC).", "phonopy, phonon dispersion from given force constants (24 atoms): 3 s on 4 vCPUs (AMD EPYC).", "Together these used 9.7 vCPU-hours."]}}